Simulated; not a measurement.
{"formula": "C19H16O3", "space_group": "P-1", "property": "relaxed structure and formation energy", "method": {"name": "r²SCAN+rVV10", "program": "dft", "known_error": "On molecular and organic crystals with hydrogen in our tests, none with a Hubbard U, it put 14 formation energies 0.1 eV per atom below their measured enthalpies, and made volumes 5% too small, on average. Its competing phases and elements may have used any of our builds. Put on one zero, their energies agreed within 0.13 meV per atom in nine of ten, but about one magnetic run in fifty ended in another state."}, "notes": ["The hull is built from a list of measured and predicted phases of these elements, in the same method. Most of those were relaxed by a learned potential and then loosely by DFT, which in a few left the potential's cell as it was.", "The formation energy leaves out zero-point energy, which matters with so much hydrogen.", "The cohesive energy is relative to free atoms, and not to free molecules.", "An organic compound can lie far above the hull and still keep, since its bonds change only over high barriers.", "The groups are judged by their atoms' distances, and leave out bonds to metals.", "A label such as C1 counts that element's sites, in the structure's order.", "The formation energy is relative to graphite, H₂ molecules and O₂ molecules.", "Our list of phases has no other structure of this formula, so none was compared."], "caution": "Some of these results are doubtful; see the notes after them.", "values": {"formation_energy_eV_per_atom": -0.149, "energy_above_hull_meV_per_atom": 189, "cohesive_energy_eV_per_atom": 5.21, "band_gap_eV": 1.71, "gap_is_direct": true, "least_direct_gap_eV": 1.71, "density_g_per_cm3": 1.43, "volume_Å3_per_atom": 8.91, "magnetic_order": "none", "covalent_groups_of_non_metals_per_formula_unit": {"C19H16O3": 1}, "dimensions_of_bonding": 0, "is_polar": false, "nearest_neighbours_Å": {"C–H": 1.08, "C–O": 1.22, "C–C": 1.37}, "neighbours": {"C1 and C13": "3 H at 1.09 to 1.10 Å and 1 C at 1.50 to 1.51 Å", "C2": "1 O at 1.22 Å and 2 C at 1.49 Å", "C3, C6, C8, C9 and C18": "3 C at 1.37 to 1.50 Å", "C4": "2 O at 1.22 and 1.35 Å and 1 C at 1.46 Å", "C5": "2 H at 1.09 Å (108° apart), 1 O at 1.45 Å and 1 C at 1.51 Å (O–C–C 108°)", "C7, C10, C12, C14, C15, C16, C17 and C19": "1 H at 1.08 to 1.09 Å and 2 C at 1.37 to 1.40 Å (C–C–C 118 to 121°)", "C11": "3 C (2 at 1.40 and 1 at 1.45 Å)", "H1, H2, H3, H4, H5, H6, H7, H8, H9, H10, H11, H12, H13, H14, H15 and H16": "1 C at 1.08 to 1.10 Å", "O1": "2 C at 1.35 and 1.45 Å (118° apart)", "O2 and O3": "1 C at 1.22 Å"}, "lowest_mixture_of_other_formulas": [{"formula": "C", "share_of_atoms": 0.434}, {"formula": "CH4", "space_group": "I-43m", "share_of_atoms": 0.329, "formation_energy_eV_per_atom": -0.258, "structure_is_from": "the Materials Project"}, {"formula": "H2O", "space_group": "R-3", "share_of_atoms": 0.237, "formation_energy_eV_per_atom": -1.067, "structure_is_from": "the Materials Project"}], "energy_above_that_mixture_meV_per_atom": 189}, "structure": {"cell": {"a": 8.878, "b": 8.585, "c": 10.025, "alpha": 106.52, "beta": 95.96, "gamma": 108.76}, "sites": [["C", "2i", -0.0006, 0.3236, 0.111], ["C", "2i", 0.0223, 0.0541, 0.3509], ["C", "2i", 0.0381, 0.1405, 0.7043], ["C", "2i", 0.0743, 0.7676, 0.2671], ["C", "2i", 0.1081, 0.4938, 0.224], ["C", "2i", 0.1242, 0.9016, 0.6282], ["C", "2i", 0.1388, 0.741, 0.5889], ["C", "2i", 0.2043, 0.2055, 0.7145], ["C", "2i", 0.2594, 0.0571, 0.6657], ["C", "2i", 0.2943, 0.7352, 0.5871], ["C", "2i", 0.3192, 0.3847, 0.7739], ["C", "2i", 0.3073, 0.4983, 0.9005], ["C", "2i", 0.326, 0.0897, 0.0347], ["C", "2i", 0.4135, 0.0521, 0.6638], ["C", "2i", 0.4295, 0.8888, 0.6236], ["C", "2i", 0.4489, 0.4467, 0.7101], ["C", "2i", 0.4202, 0.6668, 0.9614], ["C", "2i", 0.4509, 0.2707, 0.1022], ["C", "2i", 0.4399, 0.3831, 0.2296], ["H", "2i", 0.032, 0.6233, 0.5628], ["H", "2i", 0.0444, 0.6558, 0.986], ["H", "2i", 0.0667, 0.2366, 0.0847], ["H", "2i", 0.1068, 0.7413, 0.8521], ["H", "2i", 0.1542, 0.4728, 0.3201], ["H", "2i", 0.2122, 0.5654, 0.1885], ["H", "2i", 0.2187, 0.0923, -0.0283], ["H", "2i", 0.2099, 0.4509, 0.9523], ["H", "2i", 0.3096, 0.6104, 0.5605], ["H", "2i", 0.2847, 0.0314, 0.1145], ["H", "2i", 0.3721, 0.0048, 0.9613], ["H", "2i", 0.344, 0.3341, 0.2829], ["H", "2i", 0.4574, 0.3628, 0.6096], ["H", "2i", 0.4081, 0.7519, 0.0597], ["H", "2i", 0.4493, 0.1147, 0.3759], ["H", "2i", 0.522, 0.1688, 0.6941], ["O", "2i", 0.0124, 0.6008, 0.2637], ["O", "2i", 0.1613, 0.1587, 0.3759], ["O", "2i", 0.2103, 0.835, 0.2491]], "relaxed_in": "r²SCAN+rVV10", "before_relaxation": {"source": "a measured one from the Crystallography Open Database", "space_group": "P-1", "cell": {"a": 8.903, "b": 8.993, "c": 10.927, "alpha": 110.05, "beta": 95.09, "gamma": 109.17}, "sites": [["C", "2i", 0.001, 0.3272, 0.121], ["C", "2i", 0.0318, 0.045, 0.3524], ["C", "2i", 0.0326, 0.1466, 0.7047], ["C", "2i", 0.0752, 0.7589, 0.2598], ["C", "2i", 0.1093, 0.4958, 0.2176], ["C", "2i", 0.1134, 0.9095, 0.6271], ["C", "2i", 0.1261, 0.7527, 0.583], ["C", "2i", 0.1974, 0.2081, 0.7149], ["C", "2i", 0.2499, 0.0613, 0.6671], ["C", "2i", 0.2805, 0.7487, 0.5809], ["C", "2i", 0.3156, 0.3866, 0.7708], ["C", "2i", 0.322, 0.4996, 0.8971], ["C", "2i", 0.3276, 0.0935, 0.0568], ["C", "2i", 0.403, 0.0567, 0.6643], ["C", "2i", 0.416, 0.8973, 0.6205], ["C", "2i", 0.428, 0.4452, 0.7011], ["C", "2i", 0.4359, 0.665, 0.9513], ["C", "2i", 0.453, 0.2753, 0.1181], ["C", "2i", 0.4593, 0.3876, 0.244], ["H", "2i", 0.034, 0.652, 0.5553], ["H", "2i", 0.0393, 0.664, 0.9596], ["H", "2i", 0.0598, 0.2526, 0.1014], ["H", "2i", 0.089, 0.7185, 0.8426], ["H", "2i", 0.1597, 0.4862, 0.2955], ["H", "2i", 0.1951, 0.547, 0.1785], ["H", "2i", 0.2313, 0.09, 0.0069], ["H", "2i", 0.2482, 0.4628, 0.9458], ["H", "2i", 0.2921, 0.6438, 0.5523], ["H", "2i", 0.3002, 0.0545, 0.1265], ["H", "2i", 0.3718, 0.0205, 0.9982], ["H", "2i", 0.3861, 0.3498, 0.2928], ["H", "2i", 0.4275, 0.3717, 0.6168], ["H", "2i", 0.438, 0.7381, 0.0363], ["H", "2i", 0.4818, 0.1082, 0.3819], ["H", "2i", 0.4951, 0.1573, 0.691], ["O", "2i", 0.016, 0.6029, 0.2569], ["O", "2i", 0.1719, 0.1446, 0.3779], ["O", "2i", 0.2038, 0.8173, 0.2354]]}}, "measured": ["Measured at an unlisted temperature: a = 8.903 Å, b = 8.993 Å, c = 10.927 Å, α = 110.05°, β = 95.09° and γ = 109.17° (Journal of Organic Chemistry, 2003; COD 4022555). The relaxed volume is 10.4% smaller. In the measured cell, the relaxed fractional coordinates put every atom but H within 0.23 Å of its measured place, and every H within 0.42 Å. A measured place of H is often rough, above all where it was found with X-rays, which hardly see H and put it too near the atom that it is bonded to. One C atom's 2 nearest O in the measured crystal lie at a mean of 1.25 Å, and in the relaxed one the same atoms lie at a mean of 1.28 Å. Either the calculation or the measurement may be at fault, since published coordinates are often much less sure than the cell."], "notes_on_the_results": {"notes": ["DFT reaches this structure both by itself and after a learned potential has taken the relaxation's first steps. No distortion of lower symmetry was looked for, except any that an order of spins or orbitals brings, so the crystal may be unstable against one.", "Its volume ends 10% smaller and its cell's c ends 8% shorter than in the measured structure from which it began. The calculation leaves out thermal and zero-point expansion.", "The strongest bonds, judged by their lengths, form separate C₁₉H₁₆O₃ groups, and the shortest contact between those is H–H at 1.99 Å. Between atoms other than H it is C–O at 3.08 Å.", "No moments survive from a start with parallel spins.", "The band gap is direct, at Γ.", "In our tests on crystals of molecules, so narrow a gap in r²SCAN+rVV10 was typically 25 to 40% narrower than HSE06's, which may itself be too narrow."]}, "run_times": {"relaxation_and_ground_state": ["The learned potential PET-MAD, first guess at the structure, which DFT may not use (76 atoms): 66 s on 4 vCPUs (AMD EPYC).", "r²SCAN+rVV10 single point, 2 runs (76 atoms, 12 k-points, spin-polarised): 13 to 27 s each on 16 vCPUs (Intel Xeon).", "r²SCAN+rVV10 relaxation, 5 runs (76 atoms): from 14 s (12 k-points, 2 steps) to 58 s (12 k-points, 15 steps) on 16 vCPUs (Intel Xeon), summing to 3.1 min.", "r²SCAN+rVV10 single point with band energies, 2 runs (76 atoms, 18 k-points): 21 s (bands at 68 k-points) and 26 s (bands at 23 k-points) on 16 vCPUs.", "Together these used 77 vCPU-minutes."]}}